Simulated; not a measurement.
{"formula": "Sr2PtP", "space_group": "P2_1/m", "property": "electric field gradients and quadrupole couplings", "method": {"name": "r²SCAN+rVV10", "program": "dft", "known_error": "In our tests on 74 crystals, 83 quadrupole couplings of various elements lay typically 10% from the measured ones, and within 25% four times in five, though small ones can be far off."}, "notes": ["The gradients are for atoms at rest. Vzz is the tensor's principal value of largest size. A coupling is the size of eQVzz/h, for the isotope's tabulated quadrupole moment Q (Stone, IAEA, INDC(NDS)-0833, 2021). A site's number counts its element's sites in the structure's order.", "Spin–orbit coupling is left out, which can move the gradients at and beside Pt. In our tests it moved some heavy elements' by next to nothing, and Bi's in Bi₂Se₃ by over half."], "caution": "Some of these results are doubtful; see the notes after them.", "structure": {"cell": {"a": 5.773, "b": 4.39, "c": 8.513, "beta": 105.45}, "sites": [["Sr", "2e", 0.208, 0.25, 0.4153], ["Sr", "2e", 0.7231, 0.25, 0.9384], ["Pt", "2e", 0.1898, 0.25, 0.7696], ["P", "2e", 0.6654, 0.25, 0.2851]], "relaxed_in": "r²SCAN+rVV10", "starting_structure": "a calculated one from the Alexandria database"}, "values": {"sites": {"Sr1": {"Vzz_1e21_V_per_m2": -3.35, "asymmetry": 0.15, "Vzz_axis": "at 19° to its shortest bond (to P)", "isotope": "87Sr", "quadrupole_coupling_size_MHz": 24.7, "highest_NQR_line_MHz": 4.12}, "Sr2": {"Vzz_1e21_V_per_m2": -2.77, "asymmetry": 0.85, "Vzz_axis": "at 62° to its shortest bond (to Pt)", "isotope": "87Sr", "quadrupole_coupling_size_MHz": 20.4, "highest_NQR_line_MHz": 3.19}, "Pt": {"Vzz_1e21_V_per_m2": null}, "P": {"Vzz_1e21_V_per_m2": -2.94, "asymmetry": 0.27}}}, "ground_state": {"method": "r²SCAN+rVV10", "program": "dft", "energy_above_hull_meV_per_atom": 114, "magnetic_order": "none"}, "notes_on_the_results": {"notes": ["In 10²¹ V/m², Vzz comes out as +40.1 (asymmetry 0.96) at Pt. That isn't given as a value, since it's what is left of large parts that cancel, on which our codes have disagreed.", "At P, a coarser mesh of k-points may change the gradient by up to a quarter, or by 0.04 × 10²¹ V/m² where it is small.", "Where the asymmetry is near 1, Vzz's sign and axis say little."]}, "run_times": {"this_property": ["r²SCAN+rVV10 single point with electric field gradients, 2 runs (8 atoms): 11 s (880 k-points) and 22 s (1,820 k-points) on 16 vCPUs (AMD EPYC)."]}}